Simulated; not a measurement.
{"formula": "Cu2HgSiTeS3", "space_group": "Cm", "property": "point defect", "of": {"defect": "interstitial H"}, "method": {"name": "HSE06 supercell at one k-point, with the atoms held where r²SCAN left them after a search in PBEsol, and corrected for its size", "program": "VASP 6.6.1, with our DFT code for the band gap and the permittivities, our DFT code for the step to the valence-band top, and pydefect 0.10.1 for the correction", "known_error": "Hydrogen's levels were 0.09 eV from measured ones on average in eight semiconductors. Any check of this hybrid's levels against measurement, here or in the notes, used r²SCAN's step from the supercell's highest filled level to the valence-band top. None was repeated with the hybrid's own step, which is used here. That step is calculated in our DFT code, and is taken to be the same in VASP."}, "notes": ["Charges from +1 to −1 were calculated, in a supercell of 48 atoms whose images lie 10.3 Å apart. There, at one mean-value k-point, away from Γ, VASP relaxed 14 defect structures with PBEsol, and then, with r²SCAN, the best at each charge that the defect held. A relaxation stops, often at its first step in the second functional, once it is predicted to gain under 4 meV more in the first or 8 meV in the second, and that gain is counted. One that runs out of steps may have up to 50 meV left. The size correction (after Kumagai and Oba) uses a static permittivity of 12 to 21 by axis.", "Only its likeliest places were calculated, so a lower one may have been missed. Only the nearest neighbours are listed, so longer bonds may be left out.", "The remaining notes are on the crystal's structure and ground state.", "r²SCAN puts Cu's and Ag's filled d levels too high, so such a compound's gap is typically 0.6 to 1.1 eV too narrow, and can close."], "structure": {"cell": {"a": 8.026, "b": 7.975, "c": 6.559, "beta": 125.86}, "sites": [["Cu", "4b", 0, 0.2242, 0], ["Hg", "2a", 0.4974, 0, 0.4831], ["Si", "2a", 0.9566, 0, 0.454], ["Te", "2a", 0.341, 0, 0.7563], ["S", "2a", 0.8876, 0, 0.7272], ["S", "4b", 0.348, 0.2834, 0.2122]], "relaxed_in": "r²SCAN", "starting_structure": "a calculated one from the Open Quantum Materials Database"}, "values": {"host_band_gap_eV": 1.21, "stable_charges": [1, -1], "transition_levels": [{"charges": "+1/-1", "above_valence_band_eV": 0.85, "below_conduction_band_eV": 0.35}]}, "ground_state": {"method": "r²SCAN", "program": "our DFT code", "energy_above_hull_meV_per_atom": 91, "magnetic_order": "none"}, "notes_on_the_results": {"notes": ["VASP then ran HSE06 on two of the defect's structures and on the perfect cell, with the atoms held. Those are the states that were stable in r²SCAN or might become so, and the hybrid hasn't tested any other charge. The valence-band top is the perfect cell's highest level, moved by HSE06's own step from its k-point to the true top, and the gap of 1.2 eV is HSE06's by our DFT code. These values leave out spin–orbit coupling, which hardly changes the ground state's gap. The step from the perfect cell's highest filled level to the valence-band top is 0.20 eV, by two HSE06 runs in our DFT code on r²SCAN's structures: the perfect supercell at its one k-point, and the crystal's own cell on a k-mesh. Having only one k-point shifts that level, usually downwards through the exact exchange, and counting the step from it cancels that error.", "As the Fermi level rises through the gap, the defect's charge goes from +1 to −1. (+1/−1) lies 0.85 eV above the valence-band top and 0.35 eV below the conduction-band bottom. It takes more than one electron at once (negative U), and there the charge 0 lies 0.34 eV higher by a hydrogen-like estimate.", "Counting from the valence-band top, the study from r²SCAN's energies, in the same gap, has (+1/−1) at 0.81 eV.", "At a charge of +1, it has 1 S at 1.33 Å, and one Hg atom has moved 0.8 Å away from it. At a charge of −1, it has 1 Si at 1.49 Å."]}, "run_times": {"this_property": ["Our DFT code, r²SCAN single point (8 atoms, 60 k-points): 6 s on 4 vCPUs (AMD EPYC 9R45).", "Our DFT code, HSE06 single point with band energies (8 atoms, 80 k-points, bands at 2 k-points): 82 s on 16 vCPUs (Intel Xeon).", "Our DFT code, r²SCAN single point with band energies (8 atoms, 5×5×5 k-mesh, bands at 4 k-points): 12 s on 4 vCPUs (Intel Xeon).", "Our DFT code, r²SCAN DFPT Γ-point phonons, permittivity and Born charges with their ground state (8 atoms, 245 k-points, further k-points of its own for the field's response): 90 s on 16 vCPUs (AMD EPYC).", "pydefect, finite-size charge corrections, 16 runs: 2 to 3 s each on 4 vCPUs, summing to 38 s.", "Our DFT code, HSE06 single point of the perfect supercell for the step to the valence-band top (48 atoms, 1 k-point): 25 s on 16 vCPUs (Intel Xeon).", "Our DFT code, HSE06 single point with band edges for the step to the valence-band top (8 atoms, 125 k-points): 32 s on 16 vCPUs (Intel Xeon).", "Its runs, timed or not, include those on the perfect crystal, and the semilocal search for the defect's structures."]}}